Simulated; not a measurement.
{"formula": "Hf3GeCN", "space_group": "P-3m1", "property": "relaxed structure and formation energy", "method": {"name": "r²SCAN", "program": "dft", "known_error": "On alloys and other crystals with few anions or none in our tests, it missed measured formation enthalpies by 0.05 eV per atom and volumes by 1.5% on average. Its competing phases and elements may have used any of our builds. Put on one zero, their energies agreed within 0.13 meV per atom in nine of ten, but about one magnetic run in fifty ended in another state."}, "notes": ["A learned potential took the relaxation's first steps, and DFT finished it. No distortion of lower symmetry was looked for, except any that an order of spins or orbitals brings, so the crystal may be unstable against one.", "The values with spin–orbit coupling rest on a further run, with no atom moved. All the others leave it out.", "The hull is built from a list of measured and predicted phases of these elements, in the same method. Most of those were relaxed by a learned potential and then loosely by DFT, which in a few left the potential's cell as it was.", "In our tests the cohesive energies of 22 transition metals missed by 0.4 eV per atom on average, and a compound carries its elements' errors in proportion.", "The states at the Fermi level are averaged over about 0.1 eV.", "A label such as Hf1 counts that element's sites, in the structure's order.", "Our list of phases has no other structure of this formula, so none was compared."], "structure": {"cell": {"a": 3.249, "c": 18.789}, "sites": [["Hf", "1a", 0, 0, 0], ["Hf", "1b", 0, 0, 0.5], ["Hf", "2d", "1/3", "2/3", 0.1369], ["Hf", "2d", "1/3", "2/3", 0.3624], ["Ge", "2c", 0, 0, 0.2487], ["C", "2d", "1/3", "2/3", 0.5735], ["N", "2d", "1/3", "2/3", 0.9321]], "relaxed_in": "r²SCAN", "before_relaxation": {"source": "a calculated one from the Open Quantum Materials Database", "space_group": "P-3m1", "cell": {"a": 3.252, "c": 18.891}, "sites": [["Hf", "1a", 0, 0, 0], ["Hf", "1b", 0, 0, 0.5], ["Hf", "2d", "1/3", "2/3", 0.1365], ["Hf", "2d", "1/3", "2/3", 0.363], ["Ge", "2c", 0, 0, 0.249], ["C", "2d", "1/3", "2/3", 0.5731], ["N", "2d", "1/3", "2/3", 0.9316]]}}, "values": {"formation_energy_eV_per_atom": -1.188, "energy_above_hull_meV_per_atom": 88, "cohesive_energy_eV_per_atom": 7.08, "band_gap_eV": 0.0, "states_at_fermi_level_per_eV_per_atom": 0.27, "unenhanced_sommerfeld_coefficient_mJ_per_K2_per_mol_of_atoms": 0.64, "density_g_per_cm3": 12.26, "volume_Å3_per_atom": 14.31, "magnetic_order": "none", "formation_energy_with_spin_orbit_eV_per_atom": -1.187, "band_gap_with_spin_orbit_eV": 0.0, "states_at_fermi_level_with_spin_orbit_per_eV_per_atom": 0.27, "dimensions_of_bonding": 3, "is_polar": false, "nearest_neighbours_Å": {"Hf–C": 2.23, "Hf–N": 2.27, "Hf–Ge": 2.82}, "neighbours": {"Hf1": "6 N at 2.27 Å and 12 Hf (6 at 3.18 and 6 at 3.25 Å) [HfN₆ octahedron]", "Hf2": "6 C at 2.33 Å and 12 Hf (6 at 3.19 and 6 at 3.25 Å) [HfC₆ octahedron]", "Hf3": "3 N at 2.28 Å, 3 Ge at 2.82 Å and 9 Hf (3 at 3.18 and 6 at 3.25 Å)", "Hf4": "3 C at 2.23 Å, 3 Ge at 2.84 Å and 9 Hf (3 at 3.19 and 6 at 3.25 Å)", "Ge": "6 Hf (3 at 2.82 and 3 at 2.84 Å)", "C": "6 Hf (3 at 2.23 and 3 at 2.33 Å) [CHf₆ octahedron]", "N": "6 Hf (3 at 2.27 and 3 at 2.28 Å) [NHf₆ octahedron]"}, "shortest_distances_of_other_pairs_Å": {"Ge–Ge": 3.25}, "lowest_mixture_of_other_formulas": [{"formula": "Hf2CN", "space_group": "I4_1/amd", "share_of_atoms": 0.667, "formation_energy_eV_per_atom": -1.568, "structure_is_from": "our own calculations"}, {"formula": "Hf5Ge4", "space_group": "Pnma", "share_of_atoms": 0.25, "formation_energy_eV_per_atom": -0.763, "structure_is_from": "the Materials Project"}, {"formula": "HfGe2", "space_group": "Cmcm", "share_of_atoms": 0.083, "formation_energy_eV_per_atom": -0.479, "structure_is_from": "the Materials Project"}], "energy_above_that_mixture_meV_per_atom": 88}, "notes_on_the_results": {"notes": ["Through its 0 to 6 C and 0 to 6 N, each Hf shares edges with 3 to 12 Hf, and corners with 6 to 9 Hf (Hf–N/C–Hf 91 to 180°). That count leaves out Ge.", "The formation energy is relative to hcp Hf, diamond Ge, graphite and N₂ molecules.", "No lower state came from starting with parallel or opposed spins.", "Its electrons could fill whole bands, but these overlap the next by at least 1.68 eV."]}, "run_times": {"relaxation_and_ground_state": ["The learned potential PET-MAD, first guess at the structure, which DFT may not use (12 atoms): 17 s on 4 vCPUs (AMD EPYC).", "r²SCAN single point, 8 runs (12 atoms): from 14 s (288 k-points, light settings) to 32 s (242 k-points, spin-polarised, light settings) on 4 vCPUs, summing to 3.2 min.", "r²SCAN single point, 3 runs (24 atoms, spin-polarised, light settings): from 12 s (121 k-points) to 27 s (144 k-points) on 16 vCPUs (AMD EPYC), summing to 65 s.", "r²SCAN relaxation, 2 runs (12 atoms): 13 s (242 k-points, 7 steps) and 14 s (576 k-points, 4 steps) on 16 vCPUs (AMD EPYC).", "r²SCAN single point with band energies (12 atoms, 288 k-points, bands at 172 k-points): 14 s on 16 vCPUs (AMD EPYC).", "r²SCAN single point with density of states (12 atoms, 144 k-points, 1,152-point k-mesh for the density of states): 9 s on 16 vCPUs (AMD EPYC).", "r²SCAN+SOC single point with density of states (12 atoms, 144 k-points, 1,152-point k-mesh for the density of states): 37 s on 16 vCPUs (AMD EPYC).", "Together these used 55 vCPU-minutes."]}}